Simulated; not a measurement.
{"formula": "Sr3FeRhO7", "space_group": "I4mm", "property": "surface energy and work function", "of": {"face": "(1 0 3)", "terminations": ["O, with Sr at 0.57 Å beneath it as cut", "FeO, with O at 0.40 Å beneath it as cut"]}, "method": {"name": "r²SCAN on a slab", "program": "dft", "known_error": "In our r²SCAN tests on four faces of Fe and Ni, work functions were 0.25 to 1.0 eV too low, and Fe's mean surface energy matched measurement; other magnets' are untested."}, "notes": ["The slab was started in the crystal's magnetic order, and no other was tried at the face.", "The surface stress is rough: in our test on one face of a metal, it went from 0.8 to 1.9 N/m with the mesh and the thickness.", "The moments are sizes, for each element's outermost atoms, however deep those lie. Each is within a sphere whose radius is about 0.4 of its atom's shortest bond, so a change in that bond at the face changes the value by that alone.", "The cut breaks 28.8 Sr–O (2.45 to 2.78 Å), 4.4 Fe–O (1.88 to 1.94 Å) and 2.2 Rh–O (1.94 Å) bonds per nm², for the two new faces together.", "The slab's two sides differ, so its energy and stress are their means, and any pair of numbers is in the order of the terminations.", "The slab's atoms weren't shaken in DFT, so any distortion that orders the orbitals at the face may have been missed. In our tests with a U on six faces whose ions have a choice of orbitals, shaking lowered two surface energies, by 12 and 23%.", "The slab is bare and stoichiometric. A learned potential (PET-OMat) chose its cut and starting positions, from which r²SCAN relaxed it, with its middle held. A reconstruction may have been missed, and no other thickness was tried.", "The remaining notes are on the crystal's structure and ground state.", "Without a U, r²SCAN can turn an insulating oxide or halide with moments into a metal.", "r²SCAN can give a metal moments that are too large, or that the real one lacks, and can choose the wrong order."], "caution": "Some of these results are doubtful; see the notes after them.", "structure": {"cell": {"a": 3.883, "c": 20.156}, "sites": [["Sr", "2a", 0, 0, 0], ["Sr", "2a", 0, 0, 0.1784], ["Sr", "2a", 0, 0, 0.3665], ["Fe", "2a", 0, 0, 0.5841], ["Rh", "2a", 0, 0, 0.7788], ["O", "2a", 0, 0, 0.4902], ["O", "2a", 0, 0, 0.6772], ["O", "2a", 0, 0, 0.8784], ["O", "4b", 0, 0.5, 0.0847], ["O", "4b", 0, 0.5, 0.2768]], "relaxed_in": "r²SCAN", "starting_structure": "a calculated one, made by putting other elements into a structure from the Materials Project or the Crystallography Open Database and relaxing it with the learned potential PET-OMat", "slab": {"atoms": 48, "thickness_A": 13.4, "surface_cell": {"a": 3.88, "b": 11.8, "gamma": 99.5}}}, "values": {"mean_surface_energy_J_per_m2": 1.38, "work_function_eV": [3.67, 4.75], "mean_tensile_surface_stress_averaged_over_directions_N_per_m": -0.7, "outer_atoms_move_out_from_slab_middle_A": [{"O": -0.07}, {"Fe": -0.19, "O": 0.16}], "moment_within_spheres_of_topmost_atoms_μB": [{"Rh": 0.78, "Fe": 3.3}, {"Rh": 1.25, "Fe": 3.53}], "their_moment_within_spheres_in_the_crystal_μB": [{"Rh": 0.59, "Fe": 3.09}, {"Rh": 0.59, "Fe": 3.09}]}, "ground_state": {"method": "r²SCAN", "program": "dft", "energy_above_hull_meV_per_atom": 17, "magnetic_order": "ferromagnetic", "kind_of_order_is_decided_in_this_method": false}, "notes_on_the_results": {"notes": ["In r²SCAN+U (U = 2.5 eV on Fe) the crystal is a metal. Here it's relaxed and cut without the U, which our slabs keep only for closed shells, or for magnets with a clear gap. The slab's d or f electrons may still have settled in other orbitals than the crystal's, which isn't checked directly.", "Another cut of this face gives 1.33 J/m², as the mean of its two sides.", "The remaining notes are on the crystal's structure and ground state.", "The magnetic order is undecided, since the lowest states are too close to rank with confidence.", "The ground state leaves out spin–orbit coupling, which is strong on Rh, and can change or remove the moments, and with them the order and any gap."]}, "run_times": {"this_property": ["The learned potential PET-OMat, first guess at the structure, which DFT may not use (12 atoms): 9 s on 4 vCPUs (AMD EPYC).", "The learned potential PET-OMat, screening and relaxations of candidate slabs, 4 runs: from 2.1 min (at most 96 atoms, 1 face) to 5.9 min (at most 96 atoms, 12 faces) on 16 vCPUs (Intel Xeon), summing to 13 min.", "r²SCAN relaxation in a fixed cell, 5 runs (spin-polarised, cell with vacuum): from 93 s (24 atoms, 100 k-points, 6 steps) to 15 min (48 atoms, 40 k-points, 9 steps) on 16 vCPUs, summing to 49 min.", "r²SCAN single point, 9 runs (spin-polarised): from 45 s (12 atoms, 1,372 k-points) to 10 min (72 atoms, 42 k-points, cell with vacuum) on 16 vCPUs, summing to 50 min.", "Together these used 30 vCPU-hours.", "These runs were for 5 cuts of its faces together."]}}